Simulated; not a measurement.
{"formula": "Sr3Fe2(SeO3)6", "space_group": "R-3c", "property": "orbital make-up of the electronic states", "method": {"name": "r²SCAN+U (U = 2.5 eV on Fe), with Löwdin's projections of the states", "program": "our DFT code", "known_error": "In our tests on eleven compounds of Cr to Ni, VASP's U, which acts on other orbitals than our DFT code's, gave the d states 1 to 9 points more of the valence edge, in one made the lowest empty state another band's, and moved the d states' centre up by up to 0.4 eV and the anion's p down by up to 0.6 in the five where those were compared, while another choice of orbitals often changes a share by 10 to 60% of itself."}, "notes": ["Our DFT code projects the states on free atoms' orbitals, made orthogonal by Löwdin's method, and our own script averages over energy, so counts and shares are approximate.", "A shell's centre is the mean energy of the middle 80% of its filled states, over all its element's atoms, and its marks are the means around their 10% and 90% points. Its count includes its share of the bonds, so a formally empty shell has one too.", "What a shell has below the lowest energy that is counted, as in the 2s bands of N, O and F, is left out, so its count can be short.", "Energies are from the valence-band top, and states are counted down to −12 eV. A shell may have gaps between its marks, so its centre is a mean and needn't be a level. Weight in a distant band can pull a mark far out, and the centre too.", "The U lowers the filled states of the shell that it acts on and raises the empty ones, so these figures depend on its size.", "The shares of the highest filled and the lowest empty state are means over any states that are degenerate with them. Those within 0.3 eV can differ, since a flatter band nearby can outweigh that state.", "The rest of the states lies in shells that aren't named, such as most elements' outer s, or in no orbital, as between the atoms. Most metals' empty p shells aren't projected on, so their neighbours' counts and shares take in part of that weight.", "The empty d shell of Sr is projected on for the shares, and not for the counts.", "The d shell of Sr is wide enough to take in part of the neighbours' states, so its weight in the filled states can be too high.", "These states are calculated without spin–orbit coupling, which would split Se 4p.", "The remaining notes are on the crystal's structure and ground state.", "In our tests on oxides, the gap in r²SCAN with a U missed measured ones by 0.5 eV on average, and was about as often too wide as too narrow.", "r²SCAN+U can choose the wrong magnetic order, or give one to a crystal that really has none."], "values": {"filled_shells": {"Fe 3d": {"electrons_per_atom": 5.6, "centre_eV": -5.81, "lower_mark_eV": -7.0, "upper_mark_eV": -1.9}, "Se 4p": {"electrons_per_atom": 2.1, "centre_eV": -4.69, "lower_mark_eV": -6.7, "upper_mark_eV": -1.2}, "O 2p": {"electrons_per_atom": 5.0, "centre_eV": -2.55, "lower_mark_eV": -6.1, "upper_mark_eV": -0.6}}, "shares_within_0.3_eV_of_the_valence_band_top_percent": {"O 2p": 77, "Se 4p": 10, "Fe 3d": 2, "Sr 4d": 1, "the rest": 10}, "shares_within_0.3_eV_of_the_conduction_band_bottom_percent": {"Fe 3d": 89, "O 2p": 7, "Se 4p": 3, "the rest": 1}, "shares_of_the_highest_filled_state_percent": {"O 2p": 75, "Se 4p": 11, "Sr 4d": 2, "Fe 3d": 1, "the rest": 11}, "shares_of_the_lowest_empty_state_percent": {"Fe 3d": 88, "O 2p": 6, "Se 4p": 3, "the rest": 2}}, "structure": {"cell": {"a": 8.823, "c": 39.382}, "sites": [["Sr", "18e", 0.4124, 0, 0.25], ["Fe", "6a", 0, 0, 0.25], ["Fe", "6b", 0, 0, 0], ["Se", "36f", 0.0019, 0.2859, 0.8043], ["O", "36f", 0.0386, 0.1973, 0.0313], ["O", "36f", 0.0619, 0.2379, 0.3882], ["O", "36f", 0.0968, 0.2141, 0.2194]], "relaxed_in": "r²SCAN+U (U = 2.5 eV on Fe)", "starting_structure": "a calculated one from the Materials Project"}, "ground_state": {"method": "r²SCAN+U", "program": "our DFT code", "energy_above_hull_meV_per_atom": 0, "magnetic_order": "ferrimagnetic"}, "notes_on_the_results": {"notes": ["The remaining notes are on the crystal's structure and ground state.", "Its opposed Fe moments are equal, as in an antiferromagnet, and it counts as ferrimagnetic only because no symmetry relates their sites."]}, "run_times": {"this_property": ["Our DFT code, r²SCAN+U single point with density of states, 2 runs (58 atoms, 4×4×4 k-mesh, 8×8×8 k-mesh for the density of states, spin-polarised): 7.2 to 7.8 min each on 16 vCPUs (AMD EPYC).", "Of these, the runs added for the analysis of the shells (methods run: r²SCAN+U) used 1.9 vCPU-hours.", "Of these, the runs added for the analysis of the band edges (methods run: r²SCAN+U) used 2.1 vCPU-hours.", "A calculation may also rest on runs that weren't added for it."]}}